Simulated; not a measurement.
{"formula": "Sc2Se2S", "space_group": "Immm", "property": "orbital make-up of the electronic states", "method": {"name": "r²SCAN, with Löwdin's projections of the states", "program": "our DFT code", "known_error": "In our tests on 61 crystals, our DFT code and VASP agreed within 0.05 eV on a centre and 1 point on a share nine times in ten, but another choice of orbitals often changes a share by 10 to 60% of itself, and typically moves a centre by 0.1 eV, or by 0.3 for an early metal's d and 0.7 for a metal's p."}, "notes": ["Our DFT code projects the states on free atoms' orbitals, made orthogonal by Löwdin's method, and our own script averages over energy, so counts and shares are approximate.", "A shell's centre is the mean energy of the middle 80% of its filled states, over all its element's atoms, and its marks are the means around their 10% and 90% points. Its count includes its share of the bonds, so a formally empty shell has one too.", "Energies are from the valence-band top, and states are counted down to −17 eV. A shell may have gaps between its marks, so its centre is a mean and needn't be a level. Weight in a distant band can pull a mark far out, and the centre too.", "The shares of the highest filled and the lowest empty state are means over any states that are degenerate with them. Those within 0.3 eV can differ, since a flatter band nearby can outweigh that state.", "The rest of the states lies in shells that aren't named, such as most elements' outer s, or in no orbital, as between the atoms. Most metals' empty p shells aren't projected on, so their neighbours' counts and shares take in part of that weight.", "The d shell of Sc is wide enough to take in part of the neighbours' states, so its weight in the filled states can be too high.", "These states are calculated without spin–orbit coupling, which would split Se 4p."], "structure": {"cell": {"a": 3.731, "b": 5.397, "c": 11.519}, "sites": [["Sc", "4i", 0, 0, 0.1571], ["Se", "4j", 0.5, 0, 0.3235], ["S", "2b", 0, 0.5, 0.5]], "relaxed_in": "r²SCAN", "starting_structure": "a calculated one from the Alexandria database"}, "values": {"filled_shells": {"Sc 3d": {"electrons_per_atom": 1.6, "centre_eV": null, "lower_mark_eV": null, "upper_mark_eV": -1.3}, "Se 4p": {"electrons_per_atom": 4.7, "centre_eV": -2.4, "lower_mark_eV": -4.0, "upper_mark_eV": -1.1}, "S 3p": {"electrons_per_atom": 4.9, "centre_eV": -2.85, "lower_mark_eV": -4.3, "upper_mark_eV": -1.1}}, "shares_within_0.3_eV_of_the_valence_band_top_percent": {"Se 4p": 74, "S 3p": 15, "Sc 3d": 10, "the rest": 1}, "shares_within_0.3_eV_of_the_conduction_band_bottom_percent": {"Sc 3d": 82, "Se 4p": 10, "S 3p": 1, "the rest": 7}, "shares_of_the_highest_filled_state_percent": {"Se 4p": 79, "S 3p": 17, "Sc 3d": 4, "the rest": 1}, "shares_of_the_lowest_empty_state_percent": {"Sc 3d": 84, "Se 4p": 8, "the rest": 8}}, "ground_state": {"method": "r²SCAN", "program": "our DFT code", "energy_above_hull_meV_per_atom": 35, "magnetic_order": "none"}, "notes_on_the_results": {"notes": ["Part of Sc 3d lies far down, among the s bands, which pull its lower mark down to −8.9 eV, and can pull its centre too, which comes out at −2.87 eV, so neither is given as a value.", "The remaining notes are on the crystal's structure and ground state.", "At its size, the gap in r²SCAN is typically 20 to 40% too narrow, by our tests, and can be under half the real one."]}, "run_times": {"this_property": ["Our DFT code, r²SCAN single point with density of states (5 atoms, 8×8×8 k-mesh, 16×16×16 k-mesh for the density of states): 15 s on 16 vCPUs (AMD EPYC)."]}}